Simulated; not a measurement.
{"formula": "VSe2", "space_group": "P-3m1", "property": "the optical frequencies, with the atoms that move in each", "method": {"name": "lattice dynamics at Γ, starting from the crystal as relaxed in rev-vdW-DF2", "program": "VASP 6.6.1", "run_in": "rev-vdW-DF2", "as_run": ["VASP calculated the vibrations at Γ from displacements in rev-vdW-DF2, for the relaxed crystal, in its magnetic order."], "in_general": "The harmonic frequencies at the zone centre of the primitive cell are calculated in the ground state's own method and magnetic order, for a metal or an insulator. They leave out the longitudinal shift, anharmonicity and the rest of the zone, so they can't show that a crystal is stable. Against 15 or more crystals' measurements, r²SCAN's and HSE06's highest frequency was typically 2 or 3% off, more if soft. Our DFT code gives the force constants, or VASP the forces on displaced atoms, from which our own scripts take them. The scripts impose the crystal's symmetry and the acoustic sum rule, and find the modes.", "caveats": ["The ground state's runs didn't search the filling of the open d or f shell, so a state of lower energy, perhaps with a gap, may have been missed."]}, "notes": ["VASP calculated the vibrations at Γ from displacements in rev-vdW-DF2, for the relaxed crystal, in its magnetic order."], "values": {"lowest_optical_vibration_at_Γ_in_cm⁻¹": 144, "highest_vibration_at_Γ_without_the_longitudinal_shift_in_cm⁻¹": 336}, "structure": {"cell": {"a": 3.335, "c": 6.147}, "sites": [["V", "1a", 0, 0, 0], ["Se", "2d", "1/3", "2/3", 0.2555]], "relaxed_in": "rev-vdW-DF2", "starting_structure": "a calculated one from the Materials Project"}, "notes_on_the_results": {"notes": ["Optical vibrations at Γ in cm⁻¹, each with the element that has the largest share of its kinetic energy: 144 (×2, 100% Se), 195 (×2, 76% V), 213 (100% Se), 336 (76% V).", "Each element's frequency in cm⁻¹, if one of its atoms moved in every primitive cell, all in step, with the other atoms held, as a root mean square over sites and directions: V 218 and Se 149. That leaves out the forces between an atom and its own copies, the nearest 3.3 Å away, so an atom that moved alone could be far faster. The root mean square of all the frequencies at Γ, with the three acoustic ones as zero, is 175 cm⁻¹."]}, "run_times": {"this_calculation": ["VASP, rev-vdW-DF2 forces in one displaced cell for Γ phonons, 3 runs (3 atoms, 4,400 k-points, spin-polarised): 5.9 to 6.5 min each on 16 vCPUs, summing to 19 min."]}}